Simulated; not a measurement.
{"formula": "Sc3Ni6Al2", "space_group": "Im-3m", "property": "relaxed structure and formation energy", "method": {"name": "r²SCAN", "program": "dft", "known_error": "On alloys and other crystals with few anions or none in our tests, it missed measured formation enthalpies by 0.05 eV per atom and volumes by 1.5% on average. Its competing phases and elements may have used any of our builds. Put on one zero, their energies agreed within 0.13 meV per atom in nine of ten, but about one magnetic run in fifty ended in another state."}, "notes": ["A learned potential took the relaxation's first steps, and DFT finished it. No distortion of lower symmetry was looked for, except any that an order of spins or orbitals brings, so the crystal may be unstable against one.", "The hull is built from a list of measured and predicted phases of these elements, in the same method. Most of those were relaxed by a learned potential and then loosely by DFT, which in a few left the potential's cell as it was.", "In our tests the cohesive energies of 22 transition metals missed by 0.4 eV per atom on average, and a compound carries its elements' errors in proportion.", "The states at the Fermi level are averaged over about 0.1 eV.", "The formation energy is relative to hcp Sc (ferromagnetic in r²SCAN, unlike the real metal; the moments lower that metal by about 40 meV per Sc atom), ferromagnetic fcc Ni and fcc Al.", "Our list of phases has no other structure of this formula, so none was compared."], "values": {"formation_energy_eV_per_atom": -0.59, "energy_above_hull_meV_per_atom": 0, "cohesive_energy_eV_per_atom": 4.88, "band_gap_eV": 0.0, "states_at_fermi_level_per_eV_per_atom": 0.56, "unenhanced_sommerfeld_coefficient_mJ_per_K2_per_mol_of_atoms": 1.31, "density_g_per_cm3": 5.73, "volume_Å3_per_atom": 14.24, "magnetic_order": "none", "dimensions_of_bonding": 3, "is_polar": false, "nearest_neighbours_Å": {"Ni–Al": 2.4, "Sc–Ni": 2.64}, "neighbours": {"Sc": "8 Ni (4 at 2.64 and 4 at 2.94 Å), 4 Al at 3.05 Å and 5 Sc (4 at 3.52 and 1 at 3.58 Å)", "Ni": "2 Al at 2.40 Å, 6 Ni (4 at 2.47 and 2 at 2.74 Å) and 4 Sc (2 at 2.64 and 2 at 2.94 Å)", "Al": "6 Ni at 2.40 Å and 6 Sc at 3.05 Å [icosahedron]"}, "lowest_mixture_of_other_formulas": [{"formula": "ScNi2Al", "space_group": "Fm-3m", "share_of_atoms": 0.727, "formation_energy_eV_per_atom": -0.622, "structure_is_from": "the Materials Project"}, {"formula": "ScNi2", "space_group": "Fd-3m", "share_of_atoms": 0.273, "formation_energy_eV_per_atom": -0.488, "structure_is_from": "the Materials Project"}], "energy_above_that_mixture_meV_per_atom": -5}, "structure": {"cell": {"a": 8.557}, "sites": [["Sc", "12e", 0.2911, 0, 0], ["Ni", "24h", 0, 0.3396, 0.3396], ["Al", "8c", 0.25, 0.25, 0.25]], "relaxed_in": "r²SCAN", "before_relaxation": {"source": "a calculated one from the Alexandria database", "space_group": "Im-3m", "cell": {"a": 8.621}, "sites": [["Sc", "12e", 0.2883, 0, 0], ["Ni", "24h", 0, 0.3406, 0.3406], ["Al", "8c", 0.25, 0.25, 0.25]]}}, "notes_on_the_results": {"notes": ["The relaxed crystal is itself among the listed phases, one built by analogy with a form of Y₃Ni₆Al₂.", "No lower state came from starting with parallel or opposed spins."]}, "run_times": {"relaxation_and_ground_state": ["The learned potential PET-OMat, first guess at the structure, which DFT may not use (22 atoms): 10 s on 4 vCPUs (AMD EPYC).", "r²SCAN single point, 7 runs (22 atoms): from 6 s (5×5×5 k-mesh, light settings) to 22 s (5×5×5 k-mesh, spin-polarised, light settings) on 4 vCPUs (AMD EPYC), summing to 87 s.", "r²SCAN single point, 5 runs (spin-polarised, light settings): from 9 s to 34 s (both of those: 22 atoms, 5×5×5 k-mesh) on 16 vCPUs (AMD EPYC), summing to 1.7 min.", "r²SCAN relaxation (22 atoms, 5×5×5 k-mesh, 5 steps): 10 s on 16 vCPUs (AMD EPYC).", "r²SCAN single point with band energies (22 atoms, 6×6×6 k-mesh, bands at 47 k-points): 13 s on 16 vCPUs (AMD EPYC).", "Together these used 40 vCPU-minutes."]}}